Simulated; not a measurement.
{"formula": "Pd2Te3", "space_group": "R-3m", "property": "orbital make-up of the electronic states", "method": {"name": "r²SCAN+rVV10, with Löwdin's projections of the states", "program": "our DFT code", "known_error": "In our tests on 61 crystals, our DFT code and VASP agreed within 0.05 eV on a centre and 1 point on a share nine times in ten, but another choice of orbitals often changes a share by 10 to 60% of itself, and typically moves a centre by 0.1 eV, or by 0.3 for an early metal's d and 0.7 for a metal's p."}, "notes": ["Our DFT code projects the states on free atoms' orbitals, made orthogonal by Löwdin's method, and our own script averages over energy, so counts and shares are approximate.", "A shell's centre is the mean energy of the middle 80% of its filled states, over all its element's atoms, and its marks are the means around their 10% and 90% points. Its count includes its share of the bonds, so a formally empty shell has one too.", "Energies are from the Fermi level, and states are counted down to −12 eV, or −17 for Te 5s and Te 5p. A shell may have gaps between its marks, so its centre is a mean and needn't be a level. Weight in a distant band can pull a mark far out, and the centre too.", "Densities of states are of both spins, and are converged to about 5%, except beside narrow peaks and in dips. Those at the Fermi level are averaged over about 0.1 eV, so beside a steep edge they take in its tail.", "The rest of the states lies in shells that aren't named, such as most elements' outer s, or in no orbital, as between the atoms. Most metals' empty p shells aren't projected on, so their neighbours' counts and shares take in part of that weight.", "These states are calculated without spin–orbit coupling, which would split Te 5p."], "caution": "The crystal's structure or ground state is in some doubt; see the notes after the results.", "values": {"filled_shells": {"Pd 4d": {"electrons_per_atom": 9.2, "centre_eV": -3.3, "lower_mark_eV": -5.0, "upper_mark_eV": -1.7}, "Te 5s": {"electrons_per_atom": 1.9, "centre_eV": -11.6, "lower_mark_eV": -12.8, "upper_mark_eV": -6.2}, "Te 5p": {"electrons_per_atom": 4.1, "centre_eV": -3.46, "lower_mark_eV": -5.7, "upper_mark_eV": -0.7}}, "states_at_the_fermi_level_per_eV_per_atom": 0.51, "mean_states_per_eV_per_atom_in_ranges_from_the_fermi_level": {"−1.5 to 0 eV": 0.63, "−0.3 to 0 eV": 0.49, "0 to 0.3 eV": 0.54, "0 to 1.5 eV": 0.48}, "shares_at_the_fermi_level_percent": {"Te 5p": 65, "Pd 4d": 25, "Te 5s": 4, "the rest": 6}, "states_at_the_fermi_level_per_eV_per_atom_of_its_element": {"Pd 4d": 0.33, "Te 5s": 0.032, "Te 5p": 0.55}}, "structure": {"cell": {"a": 3.995, "c": 25.081}, "sites": [["Pd", "6c", 0, 0, 0.3991], ["Te", "3a", 0, 0, 0], ["Te", "6c", 0, 0, 0.2138]], "relaxed_in": "r²SCAN+rVV10", "starting_structure": "a calculated one from the Alexandria database"}, "ground_state": {"method": "r²SCAN+rVV10", "program": "our DFT code", "energy_above_hull_meV_per_atom": 48, "magnetic_order": "none"}, "notes_on_the_results": {"notes": ["Within 1.5 eV of the Fermi level the density of states, per eV and atom and averaged over about 0.1 eV, is highest (0.81) at −0.90 eV. Within 1.5 eV of the Fermi level it is lowest (0.40) at +0.45 eV.", "The remaining notes are on the crystal's structure and ground state.", "Another structure of this formula, one from OQMD in space group P-3m1, lies 36 meV per atom below the crystal."]}, "run_times": {"this_property": ["Our DFT code, r²SCAN+rVV10 single point with density of states (5 atoms, 10×10×10 k-mesh, 19×19×19 k-mesh for the density of states): 26 s on 16 vCPUs (Intel Xeon)."]}}